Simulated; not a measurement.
{"formula": "TiCo4Pt", "space_group": "F-43m", "property": "electric field gradients and quadrupole couplings", "method": {"name": "r²SCAN", "program": "dft", "known_error": "In our tests on 74 crystals, none a known magnet or with a U, 83 quadrupole couplings lay typically 10% from the measured ones, but small ones can be far off, and in four salts with nearly degenerate d orbitals Fe's Mössbauer splittings were mostly 1.6 to 3 times too large."}, "notes": ["The gradients are for atoms at rest. Vzz is the tensor's principal value of largest size. A coupling is the size of eQVzz/h, for the isotope's tabulated quadrupole moment Q (Stone, IAEA, INDC(NDS)-0833, 2021).", "Spin–orbit coupling is left out, which can move the gradients at and beside Pt. In our tests it moved some heavy elements' by next to nothing, and Bi's in Bi₂Se₃ by over half.", "The gradients are those of the magnetic state, whose order, uneven filling of the orbitals or slight distortion can give a site a gradient or an asymmetry that the structure's symmetry forbids. Where it makes a site's atoms differ, the largest is given. An NQR line leaves out the hyperfine field of that order, which would split it.", "The remaining notes are on the crystal's structure and ground state.", "r²SCAN puts the magnetic metals Cr, Fe and Co too low in energy beside many of their compounds, so one that has been made can seem unstable, most of all where that element is among its competing phases.", "r²SCAN can give a metal moments that are too large, or that the real one lacks, and can choose the wrong order."], "values": {"sites": {"Ti": {"Vzz_1e21_V_per_m2": 0.0}, "Co": {"Vzz_1e21_V_per_m2": -5.43, "asymmetry": 0.0, "Vzz_axis": "along ⟨111⟩", "isotope": "59Co", "quadrupole_coupling_size_MHz": 55.2, "highest_NQR_line_MHz": 11.8}, "Pt": {"Vzz_1e21_V_per_m2": 0.0}}}, "structure": {"cell": {"a": 6.666}, "sites": [["Ti", "4a", 0, 0, 0], ["Co", "16e", 0.6254, 0.6254, 0.6254], ["Pt", "4c", 0.25, 0.25, 0.25]], "relaxed_in": "r²SCAN", "starting_structure": "a calculated one from the Alexandria database"}, "ground_state": {"method": "r²SCAN", "program": "dft", "energy_above_hull_meV_per_atom": 53, "magnetic_order": "ferrimagnetic"}, "notes_on_the_results": {"notes": ["Among the atoms of Co, Vzz lies along 4 different directions.", "By Löwdin's projections, Co's d orbitals hold 7.74 electrons, and dxy + dx²−y² − (dxz + dyz)/2 − dz² is −0.03, with z along the axis of Vzz. These counts move charge from anions to cations, so they compare only between sites with like neighbours, and to about 0.03 electron. A positive imbalance makes Vzz more positive, but uneven p orbitals, which aren't counted, often outweigh it."]}, "run_times": {"this_property": ["r²SCAN single point with electric field gradients, 2 runs (6 atoms, spin-polarised): 76 s (14×14×14 k-mesh) and 1.7 min (17×17×17 k-mesh) on 4 vCPUs (AMD EPYC).", "r²SCAN single point (6 atoms, 11×11×11 k-mesh, spin-polarised): 30 s on 4 vCPUs (AMD EPYC).", "Together these used 14 vCPU-minutes."]}}